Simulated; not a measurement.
{"material": "amorphous SiO₂/largely crystalline HfO₂ with an oxide layer of 75% Sc and 25% Ge", "family": "dipole layers between amorphous silica and largely crystalline hafnia", "design": {"dopant": "Ge", "codopant": "Sc", "share": 75}, "added_cations_1e14_per_cm2": {"Ge": 1.81, "Sc": 5.44}, "method": "Learned potentials made this structure. NEP89 quenched the two films, and PET-MAD relaxed them, and then, with every mass set to 25 u, melted the middle of the stack at 5000 K, held it at 3200 K for 4.5 ps, cooled it to 1400 K in 9 ps and then to 100 K, and relaxed it. r²SCAN at 500 eV (PAW, Γ point, dipole correction) then relaxed it for up to 12 steps, towards 0.12 eV/Å. Atoms tagged 0 stayed where the potentials put them, and those tagged 2 moved as one body. The undoped stacks' and crystalline oxides' values were calculated beforehand in the DFT code, with the same PAW files. A threshold shift is the vacuum step of a blank, which is the same stack with a layer of HfO₂, less this stack's.", "check_against_measurements": "This method missed its check: for six elements, differences between mean shifts were 0.32 V off, where 0.25 was allowed and predicting no change gives 0.44. That supports a large change's direction, and not its size. The other quantities are unchecked. No measured shift was compared for Ge. Measured with Sc alone, in other stacks: −0.05 V for a whole film of its oxide, with fixed charge taken out (Adachi et al., ECS Transactions 11(4), 157, 2007).", "limits": "There is no silicon channel, gate metal or fixed charge, and the layer was put at the interface by hand. The potentials have no explicit long-range electrostatics. PET-MAD's energies favour large dipoles more than r²SCAN's do, so it probably exaggerates differences between layers. The slab's free faces can set its gap. The melt's height is fixed by an assumed volume for each oxide, which the added thickness mostly repeats.", "note": "This is one small glass. Its step scatters from glass to glass by 0.6 to 1.2 V, depending on the layer, so only the mean of many is a prediction. A state's shares are as the DFT code divides it among the atoms, and another division would give other shares.", "zero_of_the_shifts": "The blank only adds HfO₂ to HfO₂, which should shift nothing, yet its vacuum step lies 0.26 ± 0.05 V from that of the stack with no layer, for an unknown cause. So the zero of these shifts is unsure by about that much, and those from the blank were mostly more negative than the measured ones. This layer's mean shift is negative from the blank and positive from the stack with no layer, so the calculation doesn't show which way it moves a threshold.", "threshold_shift_of_all_cells_V": {"mean": -0.05, "standard_error": 0.074, "cells": 128, "mean_from_the_stack_with_no_layer": 0.215}, "r2SCAN": {"vacuum_step_hafnia_less_silica_eV": -1.608, "slab_gap_eV": 4.068, "highest_filled_state_shares": {"O": 0.94, "Si": 0.02, "Hf": 0.02, "Sc": 0.02, "Ge": 0.01}, "lowest_empty_state_shares": {"O": 0.39, "Si": 0.0, "Hf": 0.55, "Sc": 0.05, "Ge": 0.0}, "threshold_shift_V": -0.183, "largest_force_left_eV_per_angstrom": 0.1, "dopants": {"Ge": {"effective_coordination_number": 4.34, "oxygen_bond_angstrom": 1.795, "share_of_its_oxygens_on_Si": 0.22, "share_of_its_oxygens_on_Hf": 0.44}, "Sc": {"effective_coordination_number": 4.94, "oxygen_bond_angstrom": 2.083, "share_of_its_oxygens_on_Si": 0.26, "share_of_its_oxygens_on_Hf": 0.67}}, "Si_O_Si_bridges": 43, "oxygens_on_one_Si": 10, "O_O_bonds": 0}, "structure_from_the_learned_potentials": {"cell_angstrom": [10.5, 10.5, 29.0], "elements": "O O Si O Si O Si O O O O Si O Si O O Si O O O O O O Si O O O O Si O O O Si Si Si O O Si O O Si O Si O O Si Si O O Si O Si Si O Si Si O O O O O O O O O O O Si O O Si Si Hf O O Hf O Hf Hf O O O O O O Hf O Hf O O O O O Hf Hf O Hf Hf O O Hf Hf O O Hf Hf Hf O O Hf O Hf O O O O O O Hf Hf O O O Hf O Hf O O O O O O O O O O O O Hf O O O Hf Hf O Sc O O O Ge Sc O O O O O O Sc Sc O Sc Ge O O Sc", "tags": "111000110001001010101111110011110111101001001100010100001011100110110101222222112212222211212222122111211211212111222212121211211121111121121121111111111111111111111", "positions_angstrom": [[7.275, 3.069, 10.709], [3.054, 5.26, 10.191], [1.636, 5.748, 10.688], [10.055, 2.446, 9.23], [4.059, 4.326, 6.28], [10.076, 6.903, 8.072], [2.753, 5.704, 13.6], [8.792, 4.154, 12.772], [9.13, 8.247, 6.193], [6.52, 6.773, 8.035], [8.006, 0.011, 6.125], [4.749, 9.438, 11.033], [5.602, 4.932, 6.214], [1.937, 6.441, 5.972], [1.258, 7.171, 10.008], [5.473, 0.71, 6.863], [5.807, 5.236, 13.234], [7.048, 4.171, 8.267], [4.204, 5.286, 13.008], [9.766, 10.467, 7.978], [8.989, 0.428, 10.501], [5.38, 8.347, 9.996], [3.991, 0.187, 10.306], [3.369, 1.532, 9.7], [5.48, 5.033, 9.913], [6.604, 6.286, 12.246], [3.003, 5.303, 5.434], [2.064, 6.485, 7.597], [8.839, 0.472, 12.102], [6.254, 5.572, 14.759], [1.911, 1.998, 10.196], [1.911, 4.501, 14.315], [3.913, 1.186, 6.707], [7.982, 6.611, 11.404], [6.976, 4.386, 9.843], [10.085, 0.406, 17.532], [9.22, 6.843, 12.406], [9.46, 9.825, 6.488], [8.122, 5.406, 10.328], [7.665, 1.368, 8.32], [1.809, 9.397, 6.23], [7.861, 7.844, 10.299], [6.841, 5.403, 7.212], [6.835, 9.361, 8.239], [10.258, 0.416, 12.866], [0.612, 2.902, 10.437], [6.793, 7.977, 9.094], [0.389, 10.054, 5.704], [3.007, 0.001, 5.997], [6.545, 9.938, 13.383], [3.948, 2.685, 5.988], [4.093, 4.407, 9.34], [1.074, 7.456, 8.433], [0.328, 6.162, 5.667], [9.141, 1.09, 8.994], [9.542, 6.713, 6.545], [4.28, 2.862, 9.815], [3.537, 4.511, 7.761], [5.88, 10.177, 11.941], [7.969, 1.675, 12.672], [0.616, 4.523, 10.322], [3.166, 1.264, 8.152], [1.465, 8.93, 7.792], [0.517, 2.685, 12.101], [3.746, 8.759, 12.13], [2.218, 7.992, 5.468], [1.147, 1.796, 14.714], [7.604, 3.195, 12.314], [8.254, 5.712, 6.432], [2.352, 0.668, 12.694], [6.946, 0.243, 7.369], [1.002, 1.458, 13.115], [9.764, 8.796, 23.128], [2.76, 2.299, 21.56], [8.009, 4.703, 23.555], [8.013, 0.889, 22.04], [9.759, 2.301, 21.557], [4.511, 0.889, 22.043], [6.424, 7.334, 15.565], [9.154, 3.11, 18.218], [2.761, 7.547, 21.543], [1.012, 9.941, 23.56], [8.017, 0.622, 19.937], [8.015, 9.945, 23.561], [9.763, 5.019, 21.741], [6.263, 8.798, 23.132], [6.261, 10.274, 21.751], [1.014, 6.134, 22.023], [8.996, 8.835, 18.692], [7.943, 4.667, 20.138], [4.509, 9.944, 23.566], [0.666, 7.429, 17.069], [9.767, 7.547, 21.541], [2.763, 3.552, 23.141], [6.262, 3.555, 23.136], [8.01, 2.259, 23.512], [2.88, 9.227, 19.408], [9.761, 3.553, 23.139], [9.764, 10.273, 21.745], [6.463, 5.124, 17.886], [6.083, 1.746, 16.054], [5.374, 7.274, 18.44], [4.514, 2.257, 23.517], [1.152, 0.932, 19.951], [6.194, 0.411, 19.098], [1.012, 0.888, 22.039], [9.878, 4.32, 19.573], [0.917, 5.995, 19.934], [1.012, 7.498, 23.499], [9.92, 10.459, 19.424], [1.013, 4.697, 23.557], [2.619, 2.136, 19.215], [4.766, 5.863, 19.855], [4.66, 7.381, 16.572], [6.262, 5.02, 21.735], [8.015, 7.505, 23.494], [6.258, 2.3, 21.556], [2.764, 5.017, 21.743], [2.744, 5.267, 19.109], [8.013, 6.138, 22.021], [3.987, 3.607, 19.402], [4.514, 4.701, 23.557], [6.813, 0.101, 17.22], [2.762, 8.796, 23.131], [4.169, 0.768, 19.802], [8.179, 4.287, 17.018], [1.008, 2.254, 23.514], [7.517, 2.963, 15.77], [10.128, 9.704, 15.37], [0.298, 6.875, 14.467], [6.264, 7.55, 21.542], [9.43, 5.738, 18.142], [2.07, 1.902, 17.286], [5.09, 9.071, 19.213], [1.348, 3.662, 19.463], [0.906, 8.959, 19.748], [4.516, 7.504, 23.494], [9.502, 4.996, 15.592], [6.054, 4.078, 19.545], [2.762, 10.272, 21.747], [6.982, 7.862, 17.452], [4.386, 2.632, 15.809], [4.513, 6.136, 22.022], [1.177, 0.282, 16.198], [1.046, 8.657, 12.614], [2.687, 7.814, 16.278], [2.641, 4.935, 17.22], [6.212, 3.692, 12.962], [8.146, 9.674, 12.869], [2.472, 9.425, 13.152], [8.596, 9.449, 16.823], [2.438, 9.715, 17.548], [6.147, 8.573, 14.121], [1.661, 5.881, 12.309], [2.961, 6.984, 14.517], [3.11, 7.37, 18.626], [6.149, 2.326, 18.425], [10.303, 5.175, 13.433], [2.6, 3.374, 15.917], [6.309, 0.592, 14.46], [10.367, 7.426, 18.981], [10.006, 6.638, 16.009], [8.566, 7.662, 15.58], [2.473, 9.558, 14.96], [9.937, 8.539, 13.632]]}, "structure_after_r2SCAN": {"cell_angstrom": [10.5, 10.5, 29.0], "elements": "O O Si O Si O Si O O O O Si O Si O O Si O O O O O O Si O O O O Si O O O Si Si Si O O Si O O Si O Si O O Si Si O O Si O Si Si O Si Si O O O O O O O O O O O Si O O Si Si Hf O O Hf O Hf Hf O O O O O O Hf O Hf O O O O O Hf Hf O Hf Hf O O Hf Hf O O Hf Hf Hf O O Hf O Hf O O O O O O Hf Hf O O O Hf O Hf O O O O O O O O O O O O Hf O O O Hf Hf O Sc O O O Ge Sc O O O O O O Sc Sc O Sc Ge O O Sc", "tags": "111000110001001010101111110011110111101001001100010100001011100110110101222222112212222211212222122111211211212111222212121211211121111121121121111111111111111111111", "positions_angstrom": [[7.242, 3.028, 10.674], [3.052, 5.256, 10.186], [1.622, 5.75, 10.64], [10.055, 2.446, 9.23], [4.059, 4.326, 6.28], [10.076, 6.903, 8.072], [2.683, 5.683, 13.519], [8.738, 4.07, 12.727], [9.13, 8.247, 6.193], [6.52, 6.773, 8.035], [8.006, 0.011, 6.125], [4.681, 9.387, 10.96], [5.602, 4.932, 6.214], [1.937, 6.441, 5.972], [1.266, 7.191, 10.0], [5.473, 0.71, 6.863], [5.764, 5.142, 13.215], [7.048, 4.171, 8.267], [4.161, 5.227, 13.022], [9.766, 10.467, 7.978], [8.95, 0.393, 10.471], [5.325, 8.307, 9.926], [3.944, 0.167, 10.28], [3.364, 1.534, 9.696], [5.475, 5.026, 9.912], [6.56, 6.194, 12.24], [3.003, 5.303, 5.434], [2.064, 6.485, 7.597], [8.776, 0.417, 12.068], [6.243, 5.452, 14.76], [1.913, 2.026, 10.171], [1.802, 4.492, 14.204], [3.913, 1.186, 6.707], [7.93, 6.553, 11.404], [6.96, 4.362, 9.836], [9.796, 0.46, 17.344], [9.166, 6.767, 12.406], [9.46, 9.825, 6.488], [8.114, 5.374, 10.315], [7.665, 1.368, 8.32], [1.809, 9.397, 6.23], [7.809, 7.818, 10.338], [6.841, 5.403, 7.212], [6.835, 9.361, 8.239], [10.2, 0.412, 12.798], [0.613, 2.925, 10.4], [6.793, 7.977, 9.094], [0.389, 10.054, 5.704], [3.007, 0.001, 5.997], [6.476, 9.826, 13.283], [3.948, 2.685, 5.988], [4.089, 4.401, 9.338], [1.074, 7.456, 8.433], [0.328, 6.162, 5.667], [9.141, 1.09, 8.994], [9.542, 6.713, 6.545], [4.286, 2.856, 9.814], [3.537, 4.511, 7.761], [5.855, 10.085, 11.833], [7.872, 1.591, 12.638], [0.607, 4.539, 10.243], [3.166, 1.264, 8.152], [1.465, 8.93, 7.792], [0.49, 2.702, 12.046], [3.661, 8.73, 12.057], [2.218, 7.992, 5.468], [1.036, 1.79, 14.611], [7.548, 3.118, 12.284], [8.254, 5.712, 6.432], [2.276, 0.629, 12.61], [6.946, 0.243, 7.369], [0.939, 1.442, 13.016], [9.441, 8.708, 22.914], [2.437, 2.21, 21.345], [7.686, 4.614, 23.34], [7.689, 0.8, 21.825], [9.435, 2.213, 21.342], [4.188, 0.8, 21.828], [6.207, 7.273, 15.513], [8.684, 3.19, 17.996], [2.437, 7.458, 21.328], [0.689, 9.852, 23.346], [7.704, 0.63, 19.736], [7.692, 9.857, 23.346], [9.439, 4.931, 21.526], [5.939, 8.709, 22.918], [5.937, 10.185, 21.536], [0.69, 6.046, 21.808], [8.698, 8.883, 18.499], [7.631, 4.942, 19.866], [4.185, 9.856, 23.351], [0.441, 7.47, 17.037], [9.444, 7.459, 21.326], [2.439, 3.464, 22.926], [5.938, 3.467, 22.922], [7.686, 2.171, 23.298], [2.568, 9.227, 19.265], [9.437, 3.465, 22.924], [9.44, 10.185, 21.53], [6.141, 5.025, 17.597], [5.812, 1.629, 15.906], [5.065, 7.29, 18.323], [4.19, 2.169, 23.302], [0.862, 0.895, 19.752], [5.882, 0.379, 18.93], [0.689, 0.799, 21.824], [9.523, 4.375, 19.277], [0.575, 5.973, 19.715], [0.688, 7.41, 23.284], [9.604, 10.5, 19.217], [0.689, 4.608, 23.342], [2.307, 2.143, 19.064], [4.475, 5.808, 19.644], [4.407, 7.397, 16.44], [5.939, 4.932, 21.52], [7.691, 7.416, 23.28], [5.934, 2.211, 21.341], [2.44, 4.929, 21.528], [2.425, 5.272, 18.901], [7.689, 6.049, 21.806], [3.687, 3.599, 19.181], [4.19, 4.613, 23.342], [6.52, 0.011, 17.084], [2.438, 8.707, 22.916], [3.835, 0.735, 19.618], [7.821, 4.275, 16.602], [0.684, 2.166, 23.299], [7.276, 2.79, 15.545], [9.927, 9.67, 15.249], [0.212, 6.832, 14.544], [5.941, 7.462, 21.328], [9.163, 5.782, 17.768], [1.814, 1.887, 17.14], [4.777, 9.071, 19.073], [0.988, 3.652, 19.235], [0.59, 8.97, 19.596], [4.192, 7.415, 23.28], [9.334, 4.912, 15.372], [5.757, 4.061, 19.264], [2.438, 10.183, 21.532], [6.713, 7.787, 17.384], [4.146, 2.55, 15.608], [4.189, 6.048, 21.807], [0.956, 0.262, 16.072], [0.928, 8.602, 12.525], [2.393, 7.759, 16.13], [2.35, 4.951, 17.027], [6.142, 3.602, 12.923], [8.093, 9.608, 12.828], [2.352, 9.379, 13.047], [8.367, 9.46, 16.615], [2.166, 9.702, 17.407], [6.072, 8.45, 13.999], [1.609, 5.881, 12.248], [2.868, 7.005, 14.366], [2.824, 7.361, 18.493], [5.791, 2.26, 18.21], [10.226, 5.136, 13.415], [2.382, 3.311, 15.763], [6.15, 0.46, 14.354], [10.034, 7.478, 18.886], [9.785, 6.536, 16.042], [8.366, 7.573, 15.528], [2.263, 9.53, 14.853], [9.852, 8.421, 13.595]]}, "run_times": ["melt and quench of 2 cells with the learned potential PET-MAD, 64 runs (165 atoms): 1,991 to 5,880 s each on 4 vCPUs (AMD EPYC, Intel Xeon).", "r²SCAN relaxation, 128 runs (165 atoms): 129 to 1,307 s each on 16 vCPUs (AMD EPYC, Intel Xeon).", "HSE06 single point, 4 runs (165 atoms): 437 to 1,139 s each on 16 vCPUs (AMD EPYC, Intel Xeon)."]}